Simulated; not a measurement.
{"formula": "SiSe2", "space_group": "I-42d", "property": "point defect", "of": {"defect": "B on Si's site"}, "method": {"name": "HSE06 supercell at one k-point, with the atoms held where r²SCAN+rVV10 left them after a search in PBEsol, and corrected for its size", "program": "VASP 6.6.1, with our DFT code for the band gap and the permittivities, and pydefect 0.10.1 for the correction", "known_error": "Only two deep acceptors' levels were checked, which were 0.06 and 0.13 eV deeper than measured; it binds localised holes less deeply than our study in r²SCAN, by up to 2 eV in the widest gaps."}, "notes": ["Charges from +1 to −1 were calculated, in a supercell of 48 atoms whose images lie 11.6 Å apart. There, at one mean-value k-point, away from Γ, VASP relaxed nine defect structures with PBEsol, and then, with r²SCAN+rVV10, the best at each charge that the defect held. A relaxation stops, often at its first step in the second functional, once it is predicted to gain under 4 meV more in the first or 8 meV in the second, and that gain is counted. One that runs out of steps may have up to 50 meV left. The size correction (after Kumagai and Oba) uses a static permittivity of 7.8 to 8.6 by axis.", "Only the nearest neighbours are listed, so longer bonds may be left out.", "The remaining notes are on the crystal's structure and ground state.", "The gap in r²SCAN+rVV10 is typically 20 to 30% too narrow, by our tests."], "caution": "Some of these results are doubtful; see the notes after them.", "values": {"host_band_gap_eV": 3.27, "stable_charges": [0, -1], "further_charges_may_be_stable": true, "transition_levels": [{"charges": "0/-1", "above_valence_band_eV": 0.62, "below_conduction_band_eV": 2.66}]}, "structure": {"cell": {"a": 5.784, "c": 9.17}, "sites": [["Si", "4a", 0, 0, 0], ["Se", "8d", 0.2334, 0.25, 0.125]], "relaxed_in": "r²SCAN+rVV10", "starting_structure": "a calculated one from the Alexandria database"}, "ground_state": {"method": "r²SCAN+rVV10", "program": "our DFT code", "energy_above_hull_meV_per_atom": 0, "magnetic_order": "none"}, "notes_on_the_results": {"notes": ["VASP then ran HSE06 on three of the defect's structures and on the perfect cell, with the atoms held. Those are the states that were stable in r²SCAN or might become so, and the hybrid hasn't tested any other charge. The valence-band top is the perfect cell's highest level, moved by r²SCAN's step from its k-point to the true top, and the gap of 3.3 eV is HSE06's by our DFT code.", "As the Fermi level rises through the gap, the defect's charge goes from 0 to −1. (0/−1) lies 0.62 eV above the valence-band top and 2.66 eV below the conduction-band bottom. No positive state was found to be stable in the gap (but no starting structure put a second hole into the first one's distortion).", "Counting from the valence-band top, the study from r²SCAN+rVV10's energies, in the same gap, has (0/−1) at 0.86 eV. That study's energy at a charge of 0 isn't plain r²SCAN's, whose self-interaction tends to spread a carrier. The trapped hole's energy is taken from its orbital, as calculated in the same structure without that carrier.", "At a charge of −1, it has 4 Se at 2.06 Å, where Si had 4 Se at 2.29 Å. At a charge of 0, with one unpaired electron and 81% of the atoms' spin on two Se, it has 4 Se at 2.04 to 2.09 Å, where Si had 4 Se at 2.29 Å.", "With self-interaction taken out, the study in r²SCAN traps a hole 0.86 eV from the valence-band top, at a charge of 0. Methods can differ by half an eV or more on such a carrier, even on one structure.", "HSE06 often makes so wide a gap too narrow, by a few tenths of an eV or, in the widest, by over 2 eV, so levels may lie further from one edge or both than is given, and one just inside the true gap may be missed.", "Another form of this crystal is 4 meV per atom lower, so this one may be unstable to a distortion that this supercell can't hold."]}, "run_times": {"this_property": ["Our DFT code, r²SCAN single point, 2 runs (6 atoms): 6 s (75 k-points) and 8 s (245 k-points) on 4 vCPUs (AMD EPYC).", "Our DFT code, r²SCAN single point with band energies, 3 runs (6 atoms, 75 k-points): from 7 s (bands at 17 k-points) to 12 s (bands at 60 k-points) on 4 vCPUs (AMD EPYC), summing to 27 s.", "Our DFT code, HSE06 single point with band energies (6 atoms, 75 k-points, bands at 4 k-points): 46 s on 16 vCPUs (Intel Xeon).", "Our DFT code, r²SCAN single point with band energies (6 atoms, 5×5×5 k-mesh, bands at 4 k-points): 12 s on 4 vCPUs (Intel Xeon).", "Our DFT code, r²SCAN DFPT Γ-point phonons, permittivity and Born charges with their ground state (6 atoms, 5×5×5 k-mesh, further k-points of its own for the field's response): 9 s on 16 vCPUs (AMD EPYC).", "pydefect, finite-size charge corrections, 15 runs: 2 to 3 s each on 4 vCPUs (AMD EPYC), summing to 36 s.", "Its runs, timed or not, include those on the perfect crystal, and the semilocal search for the defect's structures."]}}